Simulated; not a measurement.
{"formula": "PrAs", "space_group": "Fm-3m", "property": "the band gap in the modified Becke–Johnson potential, a semilocal stand-in for a hybrid", "method": {"name": "the mBJ potential, starting from the crystal as relaxed in r²SCAN+rVV10", "program": "VASP 6.6.1", "run_in": "mBJ", "in_general": "Tran and Blaha's potential (2009) is made for gaps. It is self-consistent on the ground state's structure and magnetic order, without spin–orbit coupling. In our tests against measured gaps, it erred by 0.2 eV without bias for 29 common s–p semiconductors, where r²SCAN was 0.55 too low. mBJ averaged 0.7 too low for wide-gap insulators, 0.4 for empty d shells and 1.3 for copper(I). Open d shells can be far off. VASP gives the potential and its levels, and our own scripts find the band edges.", "caveats": ["The authors of mBJ fitted its two parameters to the measured band gaps of 23 solids, and this crystal may have been among them.", "Our PAW files hold the 4f electrons of Pr in the core, as those of a trivalent ion, so its 4f moments and levels are left out unless a method treats that shell by name."]}, "structure": {"cell": {"a": 6.068}, "sites": [["Pr", "4a", 0, 0, 0], ["As", "4b", 0.5, 0.5, 0.5]], "relaxed_in": "r²SCAN+rVV10", "starting_structure": "a measured one from the Crystallography Open Database"}, "values": {"band_gap_in_mBJ_in_eV": 0, "excess_of_the_least_direct_gap_over_the_band_gap_in_mBJ_in_eV": null}, "notes_on_the_results": {"notes": ["Band gap in mBJ, by VASP, on the structure that r²SCAN+rVV10 gave: none, as the valence and conduction bands overlap, by at least 0.49 eV. The valence bands' top is at Γ, and the conduction bands' bottom at X.", "The potential's strength c, which follows from the cell's mean of |∇ρ|/ρ, is 1.17. Becke and Johnson's own potential has c = 1.", "Band gap in r²SCAN+rVV10 itself, by our DFT code in the ground state: none, as the valence and conduction bands overlap, by at least 0.66 eV. The valence bands' top is at Γ, and the conduction bands' bottom at X."]}, "run_times": {"this_calculation": ["VASP, mBJ ground state and band-edge search (2 atoms, 7×7×7 k-mesh): 43 s on 16 vCPUs (AMD EPYC)."]}}